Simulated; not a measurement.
{"formula": "Ir4Zn3Ga", "space_group": "I4/mmm", "property": "relaxed structure and formation energy", "method": {"name": "r²SCAN", "program": "our DFT code", "known_error": "On alloys and other crystals with few anions or none in our tests, it missed measured formation enthalpies by 0.05 eV per atom and volumes by 1.5% on average. Its competing phases and elements may have used any of our builds. Put on one zero, their energies agreed within 0.13 meV per atom in nine of ten, but about one magnetic run in fifty ended in another state."}, "notes": ["A learned potential took the relaxation's first steps, and DFT finished it. No distortion of lower symmetry was looked for, except any that an order of spins or orbitals brings, so the crystal may be unstable against one.", "The values with spin–orbit coupling rest on a further run, with no atom moved. All the others leave it out. In our tests on six compounds, our DFT code and VASP differed by 0.01 eV per atom on average in the coupling's effect on the formation energy.", "The hull is built from a list of measured and predicted phases of these elements, in the same method. Most of those were relaxed by a learned potential and then loosely by DFT, which in a few left the potential's cell as it was.", "In our tests the cohesive energies of 22 transition metals missed by 0.4 eV per atom on average, and a compound carries its elements' errors in proportion.", "The states at the Fermi level are averaged over about 0.1 eV.", "A label such as Zn1 counts that element's sites, in the structure's order.", "The formation energy is relative to fcc Ir, hcp Zn and α-Ga.", "Our list of phases has no other structure of this formula, so none was compared."], "structure": {"cell": {"a": 4.251, "c": 12.018}, "sites": [["Ir", "8g", 0, 0.5, 0.1241], ["Zn", "2a", 0, 0, 0], ["Zn", "4e", 0, 0, 0.2483], ["Ga", "2b", 0, 0, 0.5]], "relaxed_in": "r²SCAN", "before_relaxation": {"source": "a calculated one from the Alexandria database", "space_group": "I4/mmm", "cell": {"a": 4.294, "c": 12.176}, "sites": [["Ir", "8g", 0, 0.5, 0.1239], ["Zn", "2a", 0, 0, 0], ["Zn", "4e", 0, 0, 0.2483], ["Ga", "2b", 0, 0, 0.5]]}}, "values": {"formation_energy_eV_per_atom": -0.298, "energy_above_hull_meV_per_atom": 24, "cohesive_energy_eV_per_atom": 4.77, "band_gap_eV": 0.0, "states_at_fermi_level_per_eV_per_atom": 0.36, "unenhanced_sommerfeld_coefficient_mJ_per_K2_per_mol_of_atoms": 0.85, "density_g_per_cm3": 15.82, "volume_Å3_per_atom": 13.57, "magnetic_order": "none", "formation_energy_with_spin_orbit_eV_per_atom": -0.272, "band_gap_with_spin_orbit_eV": 0.0, "states_at_fermi_level_with_spin_orbit_per_eV_per_atom": 0.44, "dimensions_of_bonding": 3, "is_polar": false, "nearest_neighbours_Å": {"Ir–Ga": 2.6, "Ir–Zn": 2.6}, "neighbours": {"Ir": "6 Zn (4 at 2.60 and 2 at 2.62 Å), 2 Ga at 2.60 Å and 6 Ir (1 at 2.98, 4 at 3.01 and 1 at 3.03 Å)", "Zn1": "8 Ir at 2.60 Å, 2 Zn at 2.98 Å and 4 Ga at 3.01 Å", "Zn2": "8 Ir (4 at 2.60 and 4 at 2.62 Å), 5 Zn (1 at 2.98 and 4 at 3.01 Å) and 1 Ga at 3.02 Å", "Ga": "8 Ir at 2.60 Å and 6 Zn (4 at 3.01 and 2 at 3.02 Å)"}, "lowest_mixture_of_other_formulas": [{"formula": "IrZn", "space_group": "C2/m", "share_of_atoms": 0.5, "formation_energy_eV_per_atom": -0.24, "structure_is_from": "OQMD"}, {"formula": "Ir2ZnGa", "space_group": "Fm-3m", "share_of_atoms": 0.5, "formation_energy_eV_per_atom": -0.406, "structure_is_from": "the Materials Project"}], "energy_above_that_mixture_meV_per_atom": 24}, "notes_on_the_results": {"notes": ["No lower state came from starting with parallel spins."]}, "run_times": {"relaxation_and_ground_state": ["The learned potential PET-MAD, first guess at the structure, which DFT may not use (8 atoms): 13 s on 4 vCPUs (AMD EPYC).", "Our DFT code, r²SCAN single point, 5 runs (8 atoms): from 6 s (288 k-points, light settings) to 20 s (800 k-points) on 4 vCPUs (AMD EPYC), summing to 60 s.", "Our DFT code, r²SCAN relaxation (8 atoms, 400 k-points, 4 steps): 17 s on 4 vCPUs (AMD EPYC).", "Our DFT code, r²SCAN relaxation (8 atoms, 800 k-points, 4 steps): 8 s on 16 vCPUs (AMD EPYC).", "Our DFT code, r²SCAN single point with band energies (8 atoms, 400 k-points, bands at 184 k-points): 28 s on 4 vCPUs (AMD EPYC).", "Our DFT code, r²SCAN single point with density of states (8 atoms, 243 k-points, 1,944-point k-mesh for the density of states): 12 s on 4 vCPUs (AMD EPYC).", "Our DFT code, r²SCAN+SOC single point with density of states (8 atoms, 243 k-points, 1,944-point k-mesh for the density of states): 17 s on 16 vCPUs (AMD EPYC).", "Together these used 15 vCPU-minutes."]}}